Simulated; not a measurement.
{"formula": "BP", "crystal": "BP", "space_group": "F-43m", "property": "how much a point defect lowers the lattice thermal conductivity", "of": {"defect": "La on B's site", "site": "4a (0, 0, 0)", "charge": 0, "unpaired_electrons": 0, "guest's_distance_from_that_site_in_r²SCAN_Å": 0.72, "masses_amu": {"La": 138.9, "B": 10.8}, "1e20_per_cm3_as_percent_of_the_atoms": 0.12}, "series": ["Defects on B's site in BP, at a charge of 0, as scatterers of heat", "La on B's site in BP, at each charge, as a scatterer of heat", "La on B's site in different crystals, at a charge of 0, as a scatterer of heat"], "method": {"programs": "VASP 6.6.1 for the forces, phono3py 4.13 for three-phonon scattering and the Boltzmann equation, FourPhonon 1.3 for four-phonon scattering, and our own scripts for the sum over the three lowest branches, isotope scattering (by Tamura's formula), relaxations, force constants and T-matrix", "steps": ["The defect's spin and starting structure were taken from a separate search of ours in VASP, among several structures. By that search's energies in r²SCAN, set against HSE06's band edges, this is its stable charge for Fermi levels from 0.65 to 1.96 eV above the valence-band top, in a gap of 1.96 eV.", "It was relaxed in r²SCAN in supercells of 64 and 216 sites, and from r²SCAN's structure in HSE06 and in PBEsol in 64, each at that method's own lattice constants. Since one k-point can distort a defect in the small supercell, r²SCAN relaxed it there with 4 symmetric ones, and the force that one alone then leaves was taken out of the other two methods' relaxations. Its distances and stretching constants are given for the large supercell in r²SCAN, and for the small one in the other two.", "In each of those, force constants were calculated for the guest and its first neighbours, and for any far-moved or spin-bearing atoms and their neighbours, by moves of ±0.02 Å, with symmetry used for equivalent atoms. In r²SCAN's small supercell that was done for the nearest 18 atoms, out to about the second neighbours, and every method takes the outer ones' part from there. HSE06 and PBEsol take the change from the small supercell to the large one from r²SCAN. Further out, to about 9 Å, the change in the force constants comes from the defect's strain and the pure crystal's third-order constants.", "Each phonon's rate of scattering is the T-matrix's, which holds to all orders for one defect in an endless crystal (after Mingo and others, 2010). It's averaged over the defect's orientations, multiplied by the concentration, and added to the phonon's other rates. A rate that is given for a frequency is a weighted mean over the phonons within about 12% of it, each scaled to it as the fourth power (or within about 20% and as the square, for the pure crystal's). So near a sharp resonance it can be far from the rate at that very frequency. Mass and bonds interfere, so their separate parts don't add up to the whole. A resonance here is a frequency at which one scattering channel's phase shift rises through an odd multiple of π/2, where that channel scatters as strongly as it can. It may be sharp or very broad, and is counted only if the shift goes on by at least 0.1π before it falls back. The shifts are found with the crystal's spectrum smoothed over about 0.2% of its highest frequency, so a resonance that needs a sharper feature of that spectrum, such as a flat band's edge, isn't counted. In 200 tests on coarser grids of frequencies and wavevectors, 96% gave the same result within 3%. In the others the lowest resonance moved by up to 60%, or was found on only one grid.", "The pure crystal was relaxed in each method, at 0 K and with no thermal expansion. HSE06's was relaxed in r²SCAN with the hybrid's change in the forces and stress added, as found in a supercell of 64 atoms.", "Its harmonic force constants come from moving each atom by ±0.02 Å, in r²SCAN in a supercell of 216 atoms. HSE06's and PBEsol's are those, plus the method's own difference from r²SCAN in 64 atoms. Each supercell has one k-point, away from Γ, and a cutoff of 420 eV. The dipoles' long-range part has VASP's Born charges in PBEsol, and the electronic permittivity in r²SCAN from our DFT code.", "Its third- and fourth-order constants were fitted to the forces in small, randomly shaken supercells, in r²SCAN and in PBEsol. HSE06 has no fit of its own. It takes r²SCAN's, with the third order multiplied by 1.04, the ratio of the two methods' cubic forces in one shaken supercell.", "The conductivity is the lattice's alone, with three-phonon, four-phonon and natural isotope scattering, and is a mean over directions unless one is named. Relaxation times were summed over a mesh of 29,791 wavevectors, except in the three lowest branches, which our own script summed over 6,000 distinct ones that crowd towards Γ. There the three- and four-phonon rates are interpolated, with the three-phonon ones near Γ calculated on meshes two and four times as fine. For longer waves than were calculated, both are taken to fall as the square of the frequency. What the full solution of the Boltzmann equation adds to the relaxation times' result was taken from a mesh of 9,261 wavevectors, and the tunnelling between branches was added."], "known_error": "This method missed our pass mark against measurements at 300 K. For 11 impurities that give few free carriers, r²SCAN's added thermal resistivity is typically off by a factor of 1.6, either way, where the mark was 1.5. The worst three are off by 2.5 to 3, and the conductivity itself typically by 22%. Of 21 pairs of their samples that differ clearly, 15 are in the right order. A twelfth impurity gave no result. The change in the force constants is cut off beyond the nearest atoms, in every method alike. Against r²SCAN's own forces for a frozen sound wave, on ten dopants, that put the bonds' part of the scattering off by about 10% in the middle of the acoustic band, and by a typical factor of 1.5 (2.7 at worst) at the lowest frequencies tested, either way. Against published calculations of 12 defects, r²SCAN's added resistivity is within 40% for nine. For three shallow dopants it's about two to four times smaller than theirs, which we haven't explained."}, "results": {"r²SCAN": {"mean_conductivity_at_300_K_W_per_m_K": {"pure": 452, "1e17 per cm³": 447, "1e18 per cm³": 417, "1e19 per cm³": 288, "1e20 per cm³": 95.5, "1e21 per cm³": 22.2}, "defects_per_cm3_that_lower_it_by": {"a tenth": 1.4e+18, "half": 2e+19}, "with_1e20_defects_per_cm3": {"fall_at_300_K_percent": 79, "added_thermal_resistivity_at_300_K_m_K_per_kW": 8.3, "conductivity_at_300_K_with_part_of_the_scattering_W_per_m_K": {"the change of mass alone": 129, "the change of the bonds alone": 119}, "other_conductivities_W_per_m_K": {"at 200 K": {"pure": 903, "with_defects": 117}, "at 400 K": {"pure": 297, "with_defects": 83.0}, "at 600 K": {"pure": 177, "with_defects": 67.1}, "with boundaries that limit free paths to 20 nm, at 300 K": {"pure": 34.1, "with_defects": 24.0}, "with boundaries that limit free paths to 100 nm, at 300 K": {"pure": 105, "with_defects": 47.8}, "with boundaries that limit free paths to 1000 nm, at 300 K": {"pure": 272, "with_defects": 70.0}}, "below_which_half_of_the_heat_is_carried_by_relaxation_times_at_300_K": {"frequency_THz": {"pure": 5.7}, "free_path_nm": {"pure": 540}}, "mean_scattering_rates_of_phonons_at_300_K_per_ns": {"1.5 THz": {"by_their_mass_alone": 0.75, "in_the_pure_crystal": 2.3}, "2 THz": {"by_their_mass_alone": 3.0, "in_the_pure_crystal": 4.8}, "3 THz": {"by_their_mass_alone": 37, "in_the_pure_crystal": 7.2}, "4 THz": {"by_their_mass_alone": 570, "in_the_pure_crystal": 6.8}, "6 THz": {"in_the_pure_crystal": 15}, "8 THz": {"by_their_mass_alone": 73, "in_the_pure_crystal": 36}}}, "lowest_resonance": {"frequency_THz": 1.1}, "the_guest's_neighbours": [{"to": "3 P", "distance_Å": 2.56, "stretching_constant_eV_per_Å2": 12.1}, {"to": "2 B", "distance_Å": 2.74, "stretching_constant_eV_per_Å2": 3.1}, {"to": "1 P", "distance_Å": 2.77, "stretching_constant_eV_per_Å2": 7.9}], "B's_neighbours_in_the_pure_crystal": [{"to": "4 P", "distance_Å": 1.96, "stretching_constant_eV_per_Å2": 9.3}], "principal_stiffnesses_against_moving_that_atom_alone_eV_per_Å2": {"La": [8.5, 19.3, 22.4], "B in the pure crystal": [19.9, 19.9, 19.9]}}, "HSE06": {"mean_conductivity_at_300_K_W_per_m_K": {"pure": 513, "1e17 per cm³": 506, "1e18 per cm³": 467, "1e19 per cm³": 310, "1e20 per cm³": 100, "1e21 per cm³": 24.4}, "defects_per_cm3_that_lower_it_by": {"a tenth": 1.1e+18, "half": 1.7e+19}, "with_1e20_defects_per_cm3": {"fall_at_300_K_percent": 80, "added_thermal_resistivity_at_300_K_m_K_per_kW": 8.0, "conductivity_at_300_K_with_part_of_the_scattering_W_per_m_K": {"the change of mass alone": 140, "the change of the bonds alone": 126}, "other_conductivities_W_per_m_K": {"at 200 K": {"pure": 1010, "with_defects": 125}, "at 400 K": {"pure": 339, "with_defects": 86.9}, "at 600 K": {"pure": 202, "with_defects": 70.5}, "with boundaries that limit free paths to 20 nm, at 300 K": {"pure": 35.3, "with_defects": 24.8}, "with boundaries that limit free paths to 100 nm, at 300 K": {"pure": 112, "with_defects": 49.3}, "with boundaries that limit free paths to 1000 nm, at 300 K": {"pure": 305, "with_defects": 71.0}}, "below_which_half_of_the_heat_is_carried_by_relaxation_times_at_300_K": {"frequency_THz": {"pure": 5.9}, "free_path_nm": {"pure": 550}}, "mean_scattering_rates_of_phonons_at_300_K_per_ns": {"1.5 THz": {"by_their_mass_alone": 0.73, "in_the_pure_crystal": 2.2}, "2 THz": {"by_their_mass_alone": 2.9, "in_the_pure_crystal": 4.2}, "3 THz": {"in_the_pure_crystal": 6.2}, "4 THz": {"by_their_mass_alone": 540, "in_the_pure_crystal": 6.6}, "6 THz": {"in_the_pure_crystal": 12}, "8 THz": {"by_their_mass_alone": 74, "in_the_pure_crystal": 32}}}, "lowest_resonance": {"frequency_THz": 1.2}, "the_guest's_neighbours": [{"to": "3 P", "distance_Å": 2.56, "stretching_constant_eV_per_Å2": 12.1}, {"to": "2 B", "distance_Å": 2.7, "stretching_constant_eV_per_Å2": 3.5}, {"to": "1 P", "distance_Å": 2.75, "stretching_constant_eV_per_Å2": 8.3}], "B's_neighbours_in_the_pure_crystal": [{"to": "4 P", "distance_Å": 1.96, "stretching_constant_eV_per_Å2": 10.1}], "principal_stiffnesses_against_moving_that_atom_alone_eV_per_Å2": {"La": [9.4, 20.4, 23.0], "B in the pure crystal": [21.0, 21.0, 21.0]}}, "PBEsol": {"mean_conductivity_at_300_K_W_per_m_K": {"pure": 475, "1e17 per cm³": 468, "1e18 per cm³": 430, "1e19 per cm³": 286, "1e20 per cm³": 97.8, "1e21 per cm³": 26.1}, "defects_per_cm3_that_lower_it_by": {"a tenth": 1.1e+18, "half": 1.7e+19}, "with_1e20_defects_per_cm3": {"fall_at_300_K_percent": 79, "added_thermal_resistivity_at_300_K_m_K_per_kW": 8.1, "conductivity_at_300_K_with_part_of_the_scattering_W_per_m_K": {"the change of mass alone": 131, "the change of the bonds alone": 125}, "other_conductivities_W_per_m_K": {"at 200 K": {"pure": 938, "with_defects": 129}, "at 400 K": {"pure": 314, "with_defects": 82.5}, "at 600 K": {"pure": 187, "with_defects": 65.5}, "with boundaries that limit free paths to 20 nm, at 300 K": {"pure": 33.5, "with_defects": 23.6}, "with boundaries that limit free paths to 100 nm, at 300 K": {"pure": 104, "with_defects": 46.4}, "with boundaries that limit free paths to 1000 nm, at 300 K": {"pure": 280, "with_defects": 66.1}}, "below_which_half_of_the_heat_is_carried_by_relaxation_times_at_300_K": {"frequency_THz": {"pure": 5.5}, "free_path_nm": {"pure": 600}}, "mean_scattering_rates_of_phonons_at_300_K_per_ns": {"1.5 THz": {"by_their_mass_alone": 0.85, "in_the_pure_crystal": 2.5}, "2 THz": {"by_their_mass_alone": 3.5, "in_the_pure_crystal": 4.5}, "3 THz": {"by_their_mass_alone": 49, "in_the_pure_crystal": 5.9}, "4 THz": {"by_their_mass_alone": 620, "in_the_pure_crystal": 6.4}, "6 THz": {"by_their_mass_alone": 83, "in_the_pure_crystal": 13}, "8 THz": {"by_their_mass_alone": 68, "in_the_pure_crystal": 41}}}, "lowest_resonance": {"frequency_THz": 1.5}, "the_guest's_neighbours": [{"to": "2 P", "distance_Å": 2.57, "stretching_constant_eV_per_Å2": 11.0}, {"to": "1 P", "distance_Å": 2.58, "stretching_constant_eV_per_Å2": 11.3}, {"to": "2 B", "distance_Å": 2.69, "stretching_constant_eV_per_Å2": 3.4}, {"to": "1 P", "distance_Å": 2.75, "stretching_constant_eV_per_Å2": 7.6}], "B's_neighbours_in_the_pure_crystal": [{"to": "4 P", "distance_Å": 1.96, "stretching_constant_eV_per_Å2": 9.5}], "principal_stiffnesses_against_moving_that_atom_alone_eV_per_Å2": {"La": [8.8, 19.0, 21.6], "B in the pure crystal": [19.6, 19.6, 19.6]}}}, "structure": {"host": {"cell_in_Å": {"r²SCAN": {"a": 4.532}, "HSE06": {"a": 4.516}, "PBEsol": {"a": 4.521}}, "sites_in_r²SCAN": [["B", "4a", 0.0, 0.0, 0.0], ["P", "4c", 0.25, 0.25, 0.25]], "starting_structure": "a measured one from the Crystallography Open Database"}, "the_guest's_place_in_r²SCAN_as_fractions_of_the_cell": [0.941, 0.059, 0.136], "nearby_atoms_in_r²SCAN_in_Å_from_the_guest_with_x_along_a_and_y_in_the_plane_of_a_and_b": [["La", 0.0, 0.0, 0.0], ["P", 1.94, 1.36, 0.98], ["P", -1.36, -1.94, 0.98], ["P", -1.06, 1.06, -2.08], ["B", -2.1, -0.29, 1.75], ["B", 0.29, 2.1, 1.75], ["P", 1.47, -1.47, -1.83], ["B", -2.02, 2.02, -0.66], ["P", -0.86, 0.86, 2.82], ["B", 2.62, -0.28, 1.73], ["B", 0.28, -2.62, 1.73], ["P", -3.14, 0.85, 0.5], ["P", -0.85, 3.14, 0.5], ["B", 2.62, 2.09, -0.66], ["B", -2.09, -2.62, -0.66], ["P", 1.4, -1.4, 2.8]]}, "notes": {"on all the methods": ["These values are for this defect alone, spread at random, with no clusters or precipitates. The higher concentrations may be far more than the crystal can dissolve.", "In r²SCAN the guest has moved 0.7 Å off the site of the B that it replaces, so it isn't a plain substitution.", "Spin–orbit coupling is left out.", "In r²SCAN, the added resistivity at 1e20 per cm³ changes by under 0.1% without the finest mesh of wavevectors, by relaxation times, and by 2.5% if the second neighbours' own force constants come from the strain alone.", "In the small supercell, one k-point leaves a force of up to 0.62 eV/Å in r²SCAN on the structure that was relaxed with several. So the defect feels its periodic images strongly there, and the other methods' differences from r²SCAN are less sure.", "The pure crystal's own force constants and scattering rates were calculated once beforehand, in 77 core-hours, which the runs below leave out."], "on r²SCAN": ["The guest is held so loosely that it would move by 0.18 Å (root mean square) along its softest direction at 300 K, against 0.05 Å in the pure crystal. Harmonic force constants describe that poorly, so these values are rough.", "Left free, it lost some of the symmetry of r²SCAN's structure in the small supercell, but gained under 1 meV by that. The single k-point lacks that symmetry too and is the likely cause, so it was relaxed again with the symmetry held, and that is the structure used."], "on HSE06": ["The guest is held so loosely that it would move by 0.16 Å (root mean square) along its softest direction at 300 K, against 0.05 Å in the pure crystal. Harmonic force constants describe that poorly, so these values are rough.", "Force constants that should be equal differ from their mean by up to 0.68 eV/Å², or 3% of a host atom's stiffness, so they are rough."], "on PBEsol": ["Force constants that should be equal differ from their mean by up to 0.71 eV/Å², or 3.4% of a host atom's stiffness, so they are rough."]}, "run_times": ["r²SCAN relaxation in VASP, 2 runs (64 atoms): 147 to 785 s each on 32 vCPUs (AMD EPYC).", "r²SCAN relaxation in VASP, 4 runs (64 to 216 atoms): 42 to 1,609 s each on 16 vCPUs (AMD EPYC).", "r²SCAN force constants in VASP, 10 runs (64 to 216 atoms): 748 to 1,858 s each on 16 vCPUs (AMD EPYC, Intel Xeon).", "the change in the force constants, and the supercell's stability, 4 runs: 1 to 2 s each on 4 vCPUs (AMD EPYC, Intel Xeon).", "the change in the force constants, matched between the supercells, 3 runs: 1 s each on 4 vCPUs (Intel Xeon).", "the T-matrix, and the Boltzmann equation in phono3py, 3 runs: 298 to 381 s each on 16 vCPUs (AMD EPYC, Intel Xeon).", "the scattering's phase shifts, for any resonances, 3 runs: 70 to 92 s each on 16 vCPUs (Intel Xeon).", "HSE06 relaxation in VASP (64 atoms): 584 s on 16 vCPUs (Intel Xeon).", "HSE06 force constants in VASP (64 atoms): 2,353 s on 16 vCPUs (Intel Xeon).", "PBEsol relaxation in VASP (64 atoms): 94 s on 16 vCPUs (Intel Xeon).", "PBEsol force constants in VASP (64 atoms): 380 s on 16 vCPUs (Intel Xeon)."]}